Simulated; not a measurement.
{"formula": "WO(PO4)", "space_group": "Pna2_1", "property": "a calculation that gave no result", "of": {"calculation": "magnetocrystalline anisotropy", "settings": {"functional": "r2SCAN", "self-consistent": false}}, "method": {"name": "magnetocrystalline anisotropy, for the crystal as relaxed in r²SCAN+U (U = 3 eV on W)", "program": "dft"}, "notes": ["The remaining notes are on the crystal's structure and ground state.", "A real form can lie above another if it is made at high pressure or temperature. DFT can also misrank two forms, as r²SCAN puts rutile above anatase, and hcp Co above bcc.", "The gap in r²SCAN+U may be too narrow, but a U on Mo or W can also open a gap in a crystal that is really a metal.", "The magnetic orders were compared without spin–orbit coupling, which is strong on W, and can change which is lowest.", "r²SCAN+U can choose the wrong magnetic order, or give one to a crystal that really has none.", "A U can give moments to a compound with one d electron that really has none, as it does the metal SrVO₃, and VO₂, whose ions really pair."], "structure": {"cell": {"a": 11.3, "b": 6.602, "c": 5.256}, "sites": [["W", "4a", 0.0614, 0.1677, 0], ["P", "4a", 0.1558, 0.47, 0.4924], ["O", "4a", 0.0074, 0.0213, 0.3054], ["O", "4a", 0.0868, 0.667, 0.5157], ["O", "4a", 0.1189, 0.3218, 0.7006], ["O", "4a", 0.1328, 0.371, 0.232], ["O", "4a", 0.213, 0.0133, 1.0199]], "relaxed_in": "r²SCAN+U (U = 3 eV on W)", "starting_structure": "a measured one from the Crystallography Open Database"}, "ground_state": {"method": "r²SCAN+U", "program": "dft", "energy_above_hull_meV_per_atom": 6, "magnetic_order": "ferromagnetic"}, "notes_on_the_results": {"notes": ["The anisotropy is not settled, since r²SCAN loses the gap that the crystal has in its ground state; and since the spins' response to spin–orbit coupling could not be solved in second variation. The finest k-mesh has 108 points, with a smearing of 0.1 eV.", "The remaining notes are on the crystal's structure and ground state.", "The crystal lies 6 meV per atom above another structure of this formula, one from the Materials Project in space group P2_12_12_1."]}, "run_times": {"this_calculation": ["r²SCAN single point with force-theorem magnetic anisotropy, stopped by an error (28 atoms, 40 k-points, spin-polarised): 81 s on 16 vCPUs (AMD EPYC).", "r²SCAN single point, 2 runs (28 atoms, spin-polarised): 42 s (40 k-points) and 83 s (108 k-points) on 16 vCPUs (AMD EPYC).", "pymatgen, Ewald sums of magnetic dipoles: 1 s on 4 vCPUs (AMD EPYC).", "Together these used 55 vCPU-minutes."]}}